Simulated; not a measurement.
{"material": "amorphous Sb₂₈Te₇₂", "family": "selector and phase-change alloys", "design": {"base": "Te", "second": "Sb", "second_percent": 28, "third": null, "third_percent": 0, "fourth": null, "fourth_percent": 0}, "nominal_atomic_percent": {"Sb": 28.0, "Te": 72.0}, "method": "One cell of this glass, which learned potentials quenched from the melt and DFT then relaxed. One cell's values scatter about the glass's. The melts were cooled under a load, which was chosen to bring six trial glasses near their measured densities. So fast a quench leaves more disorder than a real glass has, and the composition may really crystallise or unmix. VASP then calculated the cells in r²SCAN+rVV10 at one k-point, without spin. A learned potential proposes how the ions follow a strain or a field, and directions in which it slides are pinned. That can leave one cell's modulus a fifth too high. The moduli are Voigt's averages, an upper bound. Neighbours are counted within 0.4 Å of the sum of their covalent radii but not across four-membered rings, and their means are over the atoms. The mean bond length averages each kind of bond's median. The formation energy is from the elements' crystals and molecules, with no correction. The electrons' responses are plain r²SCAN's. The spectrum is of independent electrons on a finer mesh, with the empty bands raised by HSE06's shift. Tauc's line is fitted where α is 100,000 to 400,000 per cm. The index is at 1550 nm, from that spectrum alone. The index leaves out the defects' absorption, below the Tauc gap or under 0.25 eV in r²SCAN. A nearly gapless cell's index can be a fifth from the others'.", "check_against_measurements": {"summary": "Against measurements on chalcogenide films and glasses, this method's mean error, and its root-mean-square error in a change, were: density 3% low and 4% (32 cases, and 1 with no value); Young's modulus 14% low and 20% (32 cases); index 7% high and 11% (18 cases); dielectric constant κ 4% high and 24% (8 cases, and 2 with no value); Tauc gap 22% low and 29% (27 cases). Over amorphous materials of all sorts, they were 1% high and 2% for 50 bond lengths, and 1% high and 13% for 53 coordination numbers. Between like materials the Tauc gap did no better than predicting no change. There were too few cases to judge dielectric constant κ. No formation energy or thermal conductivity was compared.", "properties": {"density": {"bar": "met", "least_change_taken_as_resolved": "10%"}, "Young's modulus": {"bar": "missed, with an error in a change of 20%, against a bar of 13% and 44% for predicting no change", "least_change_taken_as_resolved": "22%"}, "refractive index": {"bar": "missed, with an error in a change of 11%, against a bar of 3.5% and 22% for predicting no change", "least_change_taken_as_resolved": "13%"}, "mean bond length": {"bar": "missed, with an error in a change of 2.7% among films, against a bar of 2% and 22% for predicting no change", "least_change_taken_as_resolved": "4%"}, "mean coordination number": {"bar": "missed, with an error in a change of 13% (15% among films), against a bar of 10% and 69% for predicting no change", "least_change_taken_as_resolved": "17%"}}, "failed": {"Tauc gap, between like materials": "an error in a change of 29%, against a bar of 9% and 24% for predicting no change"}}, "atoms_in_the_cell": {"Sb": 28, "Te": 72}, "density_g_per_cm3": 5.857, "youngs_modulus_gpa": 20.83, "mean_coordination": 2.74, "mean_bond_length_angstrom": 2.907, "formation_energy_ev_per_atom": 0.033, "bulk_modulus_gpa": 17.602, "shear_modulus_gpa": 7.994, "failures": [], "structure_from_the_learned_potential": {"cubic_cell_side_angstrom": 15.003, "positions_angstrom": {"Sb": [[1.298, 4.527, 8.367], [14.693, 11.817, 1.705], [7.986, 6.017, 10.953], [11.277, 14.731, 8.088], [11.758, 8.954, 3.619], [1.92, 12.354, 9.181], [11.197, 2.558, 5.135], [10.694, 7.087, 13.856], [7.51, 4.31, 2.352], [5.325, 2.746, 10.212], [3.768, 5.427, 0.256], [0.057, 0.381, 7.004], [14.472, 11.047, 5.632], [6.891, 2.444, 13.606], [14.647, 0.931, 2.982], [7.819, 9.909, 12.538], [9.94, 4.369, 8.253], [3.508, 0.604, 4.253], [5.705, 13.999, 1.131], [11.222, 2.127, 0.525], [14.723, 0.326, 13.723], [3.429, 11.487, 12.528], [11.366, 11.822, 13.658], [6.431, 12.49, 4.882], [0.449, 7.751, 13.697], [6.308, 6.58, 5.489], [14.898, 4.1, 0.221], [5.605, 13.952, 10.621]], "Te": [[2.388, 8.22, 10.441], [10.027, 3.347, 10.916], [12.706, 8.636, 6.444], [0.952, 13.268, 4.254], [7.113, 4.865, 8.413], [13.451, 6.615, 0.359], [13.256, 2.708, 13.194], [9.244, 12.516, 4.576], [12.454, 0.074, 5.076], [6.286, 0.236, 3.846], [1.774, 5.265, 13.111], [8.911, 0.201, 13.976], [14.51, 6.659, 5.74], [2.309, 14.006, 11.574], [5.812, 9.623, 6.07], [2.784, 14.127, 0.628], [14.89, 7.055, 8.736], [4.368, 1.47, 12.724], [6.024, 0.01, 7.813], [13.01, 3.991, 7.236], [7.739, 1.317, 10.619], [4.557, 11.404, 9.539], [1.951, 5.236, 2.392], [13.299, 10.138, 14.754], [1.804, 9.928, 7.003], [9.11, 11.139, 0.287], [13.241, 1.729, 8.883], [12.982, 14.298, 0.689], [12.28, 11.71, 3.42], [13.764, 7.893, 11.416], [0.12, 9.2, 3.101], [6.732, 3.616, 5.099], [2.317, 1.278, 8.707], [13.06, 3.376, 2.466], [10.981, 10.866, 8.171], [5.815, 11.414, 2.34], [10.614, 9.636, 11.92], [9.172, 9.551, 4.717], [6.824, 8.53, 10.057], [5.564, 4.879, 12.097], [1.186, 2.955, 10.662], [5.93, 12.614, 13.414], [5.476, 2.685, 1.084], [9.526, 6.519, 5.331], [9.638, 4.388, 14.676], [11.105, 14.272, 11.013], [12.058, 5.465, 11.387], [13.444, 12.372, 8.104], [5.958, 6.856, 2.678], [9.336, 1.694, 2.785], [10.287, 5.758, 2.773], [8.822, 12.681, 7.871], [3.833, 5.752, 8.908], [0.762, 10.497, 11.058], [10.658, 7.07, 9.454], [3.652, 14.048, 6.685], [8.534, 8.83, 7.826], [1.894, 1.976, 1.349], [0.744, 2.485, 5.223], [3.45, 10.668, 4.876], [9.048, 14.025, 1.503], [7.713, 7.297, 13.806], [4.486, 8.488, 12.485], [8.164, 12.588, 10.623], [3.65, 8.377, 0.173], [9.732, 8.433, 1.377], [2.684, 7.991, 3.239], [3.431, 6.566, 6.247], [2.471, 11.303, 0.337], [13.898, 13.967, 11.343], [9.298, 1.642, 7.101], [3.918, 3.192, 5.247]]}}, "structure_relaxed_by_dft": {"cubic_cell_side_angstrom": 15.286, "positions_angstrom": {"Sb": [[1.673, 4.621, 8.477], [14.846, 12.156, 1.766], [7.851, 6.127, 11.115], [11.544, 14.994, 8.305], [11.933, 9.242, 3.524], [1.846, 12.743, 9.617], [11.313, 2.474, 5.238], [10.789, 7.309, 14.227], [7.562, 4.32, 2.429], [5.511, 2.791, 10.528], [3.727, 5.756, 0.597], [0.297, 0.475, 7.282], [14.795, 11.193, 5.664], [7.0, 2.622, 14.095], [14.723, 0.862, 3.195], [8.168, 10.165, 12.71], [9.986, 4.451, 8.294], [3.643, 0.516, 4.342], [6.081, 14.091, 1.176], [11.477, 2.301, 0.583], [14.989, 0.433, 14.09], [3.369, 11.739, 12.932], [11.779, 11.877, 13.702], [6.549, 12.627, 4.956], [0.281, 7.786, 14.043], [6.402, 6.709, 5.534], [15.222, 4.228, 0.514], [5.832, 13.921, 10.627]], "Te": [[2.281, 8.487, 10.929], [10.319, 3.225, 10.864], [13.019, 8.766, 6.39], [0.878, 13.555, 4.234], [7.149, 4.846, 8.523], [13.607, 6.65, 0.446], [13.616, 2.876, 13.651], [9.368, 12.747, 4.628], [12.689, 0.04, 5.211], [6.409, 0.043, 3.845], [1.786, 5.332, 13.684], [9.043, 0.432, 14.158], [14.832, 6.75, 5.777], [2.362, 14.266, 11.971], [6.092, 9.678, 6.29], [3.09, 14.586, 0.517], [15.082, 6.824, 8.637], [4.807, 1.298, 12.953], [6.176, 15.112, 7.871], [13.055, 3.901, 7.193], [8.082, 1.546, 11.0], [4.427, 11.566, 9.734], [1.79, 5.602, 2.612], [13.5, 10.222, 15.192], [1.846, 10.16, 7.098], [9.409, 11.467, 15.237], [13.657, 1.875, 8.972], [13.172, 14.593, 0.69], [12.538, 12.015, 3.633], [14.222, 7.496, 11.53], [0.137, 9.461, 3.116], [6.874, 3.637, 5.158], [2.54, 1.317, 8.922], [13.198, 3.457, 2.668], [11.358, 11.038, 8.215], [6.051, 11.536, 2.37], [10.969, 9.704, 11.989], [9.412, 9.779, 4.853], [6.899, 8.69, 10.246], [5.373, 5.088, 12.167], [1.53, 3.108, 10.837], [6.001, 12.518, 13.647], [5.531, 2.663, 1.258], [9.572, 6.782, 5.405], [9.914, 4.548, 15.013], [11.391, 14.552, 11.182], [12.052, 5.697, 11.722], [13.712, 12.532, 8.13], [6.057, 6.898, 2.708], [9.48, 1.645, 2.784], [10.287, 6.116, 2.782], [9.244, 12.887, 7.907], [4.003, 6.161, 8.922], [0.63, 10.725, 11.274], [10.681, 7.056, 9.65], [3.752, 14.253, 6.788], [8.507, 9.04, 7.935], [1.594, 1.786, 1.11], [0.832, 2.446, 5.313], [3.498, 10.849, 4.981], [9.212, 14.451, 1.384], [7.887, 7.495, 13.947], [4.42, 8.671, 12.798], [8.373, 12.661, 10.716], [3.594, 8.669, 0.202], [9.788, 8.704, 1.417], [2.748, 8.519, 3.428], [3.467, 6.668, 6.226], [2.43, 11.861, 0.475], [14.167, 14.465, 11.488], [9.49, 1.527, 7.265], [4.088, 3.164, 5.256]]}}, "run_times": ["melt and quench on a learned NEP in LAMMPS, and an anneal on PET-MAD-S 1.6, 6 runs (100 atoms): 712 to 1,167 s each on 4 vCPUs (AMD EPYC, Intel Xeon).", "r²SCAN+rVV10 relaxation in VASP, 5 runs (100 atoms): 915 to 1,919 s each on 16 vCPUs (AMD EPYC, Intel Xeon).", "a step, with no result, 4 runs: 65 to 95 s each on 16 vCPUs (Intel Xeon).", "r²SCAN+rVV10 elastic constants in VASP, 5 runs (100 atoms): 1,062 to 1,438 s each on 16 vCPUs (AMD EPYC, Intel Xeon).", "HSE06 levels in VASP, 4 runs (100 atoms): 155 to 269 s each on 16 vCPUs (AMD EPYC, Intel Xeon).", "r²SCAN optical spectrum in VASP, 4 runs (100 atoms): 455 to 695 s each on 16 vCPUs (AMD EPYC, Intel Xeon)."]}